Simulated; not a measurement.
{"material": "amorphous Hf₉₁Zr₉ oxynitride with 47% N", "family": "amorphous high-κ oxides", "design": {"base": "Hf", "second": "Zr", "second_percent": 9, "third": null, "third_percent": 0, "fourth": null, "fourth_percent": 0, "nitrogen": 47}, "nominal_atomic_percent": {"Hf": 34.74, "N": 29.06, "O": 32.77, "Zr": 3.44}, "method": "One cell of this glass, which learned potentials quenched from the melt and DFT then relaxed. One cell's values scatter about the glass's. Springs kept the hot anions from pairing. So fast a quench leaves more disorder than a real glass has, and the composition may really crystallise or unmix. VASP then calculated the cells in r²SCAN+rVV10 at one k-point, without spin. A cell counts as relaxed if no force is over 0.15 eV/Å. A learned potential proposes how the ions follow a strain or a field, and directions in which it slides are pinned. That can leave one cell's modulus a fifth too high. The moduli are Voigt's averages, an upper bound. Neighbours are counted within 1.32 times the cation's usual distance to its three nearest anions, and their means are over the cations. The mean bond length averages each kind of bond's median. The formation energy is from the elements' crystals and molecules, whose runs had their own cutoff and k-meshes, with no correction. The electrons' responses are plain r²SCAN's. The spectrum is of independent electrons on a finer mesh, with the empty bands raised by HSE06's shift. Tauc's line is fitted where α is 30,000 to 200,000 per cm, and no gap is given where it ends well below the cells' lowest transitions. The index is at 633 nm, from ε∞ in a finite field, with that spectrum's dispersion.", "check_against_measurements": {"summary": "Against measurements on dense films and bulk glasses of oxides and oxynitrides, this method's mean error, and its root-mean-square error in a change, were: density 1% low and 5% (45 cases); Young's modulus 18% low and 21% (29 cases); index 1% high and 3% (34 cases); dielectric constant κ 3% low and 37% (76 cases); Tauc gap 13% low and 23% (31 cases, and 1 with no value). Over amorphous materials of all sorts, they were 1% high and 2% for 50 bond lengths, and 1% high and 13% for 53 coordination numbers. No formation energy or thermal conductivity was compared.", "properties": {"density": {"bar": "met", "least_change_taken_as_resolved": "12%"}, "Young's modulus": {"bar": "missed, with an error in a change of 21% (23% among films), against a bar of 11% and 64% for predicting no change", "least_change_taken_as_resolved": "26%"}, "refractive index": {"bar": "missed, with an error in a change of 4.1% among films, against a bar of 3.5% and 19% for predicting no change", "least_change_taken_as_resolved": "7%"}, "dielectric constant κ": {"bar": "missed, with an error in a change of 37% (45% among films), against a bar of 15% and 90% for predicting no change", "least_change_taken_as_resolved": "57%"}, "Tauc gap": {"bar": "missed, with an error in a change of 23%, against a bar of 9% and 39% for predicting no change", "least_change_taken_as_resolved": "26%"}, "mean bond length": {"bar": "missed, with an error in a change of 2.7% among films, against a bar of 2% and 22% for predicting no change", "least_change_taken_as_resolved": "4%"}, "mean coordination number": {"bar": "missed, with an error in a change of 13% (15% among films), against a bar of 10% and 69% for predicting no change", "least_change_taken_as_resolved": "17%"}}}, "atoms_in_the_cell": {"Hf": 34, "N": 28, "O": 32, "Zr": 3}, "density_g_per_cm3": 9.559, "youngs_modulus_gpa": 181.85, "mean_coordination": 6.054, "mean_bond_length_angstrom": 2.143, "formation_energy_ev_per_atom": -2.767, "bulk_modulus_gpa": 152.402, "shear_modulus_gpa": 69.882, "failures": [], "structure_from_the_learned_potential": {"cubic_cell_side_angstrom": 10.81, "positions_angstrom": {"Hf": [[8.909, 2.893, 3.545], [7.059, 3.319, 5.934], [4.49, 10.03, 9.615], [4.196, 2.931, 2.912], [1.711, 1.568, 10.805], [3.925, 0.6, 5.168], [3.962, 2.3, 8.067], [1.176, 3.205, 3.169], [6.925, 8.844, 4.936], [10.554, 7.611, 8.514], [0.513, 6.289, 0.817], [4.659, 9.716, 2.073], [4.864, 6.287, 3.76], [7.895, 8.166, 2.104], [10.068, 0.178, 2.375], [2.716, 6.88, 9.172], [10.418, 5.194, 6.332], [0.94, 4.216, 9.169], [6.618, 0.294, 7.245], [1.075, 2.277, 6.089], [1.933, 9.175, 0.63], [5.238, 6.862, 0.739], [9.566, 0.298, 5.498], [2.762, 5.427, 5.93], [1.837, 10.277, 7.551], [9.568, 1.848, 8.274], [7.666, 9.629, 10.088], [4.122, 8.348, 6.171], [5.198, 5.192, 8.111], [6.736, 4.316, 1.701], [6.669, 0.911, 2.348], [9.482, 3.268, 0.43], [6.421, 1.942, 10.31], [8.246, 5.129, 9.105]], "N": [[0.01, 0.658, 7.093], [10.649, 1.933, 4.468], [1.336, 5.867, 7.77], [5.75, 7.28, 5.311], [10.77, 2.246, 10.004], [8.199, 1.757, 6.517], [6.564, 9.559, 3.029], [4.497, 6.021, 9.842], [10.672, 3.437, 7.439], [2.72, 1.259, 6.854], [2.626, 9.748, 5.493], [4.795, 0.912, 3.238], [5.394, 2.726, 1.135], [8.981, 4.468, 4.938], [10.082, 5.099, 10.232], [2.457, 10.754, 9.76], [5.305, 0.971, 8.763], [1.039, 7.854, 10.115], [7.893, 2.215, 1.198], [2.054, 5.379, 10.597], [2.592, 2.922, 9.487], [2.542, 2.833, 1.631], [3.024, 7.097, 4.748], [4.691, 5.056, 1.855], [7.014, 4.691, 7.432], [5.39, 10.056, 5.908], [5.902, 0.001, 0.502], [3.9, 8.595, 0.215]], "O": [[2.72, 9.738, 2.649], [3.408, 8.9, 8.114], [7.058, 5.288, 10.732], [0.782, 0.012, 1.137], [2.634, 2.204, 4.324], [10.468, 2.312, 2.028], [6.268, 9.371, 8.66], [5.242, 3.527, 9.365], [8.463, 7.747, 4.043], [5.467, 1.983, 6.25], [0.509, 8.81, 7.241], [8.218, 3.14, 9.472], [10.595, 9.892, 3.962], [0.517, 5.028, 2.532], [0.111, 6.669, 4.893], [4.532, 7.751, 2.48], [6.776, 3.174, 3.733], [1.262, 4.226, 5.23], [6.768, 6.345, 2.491], [9.29, 6.23, 7.659], [9.024, 8.457, 9.373], [6.831, 8.07, 0.375], [4.045, 4.527, 4.449], [8.788, 9.904, 1.254], [8.147, 9.853, 6.249], [9.528, 7.021, 1.689], [8.025, 0.586, 9.121], [8.404, 0.828, 3.616], [3.9, 6.592, 7.313], [8.819, 4.442, 2.191], [3.87, 4.096, 7.078], [1.273, 7.786, 2.058]], "Zr": [[3.779, 4.118, 0.095], [9.558, 6.05, 3.545], [1.651, 8.531, 4.032]]}}, "structure_relaxed_by_dft": {"cubic_cell_side_angstrom": 10.798, "positions_angstrom": {"Hf": [[8.883, 2.874, 3.536], [7.059, 3.33, 5.915], [4.509, 10.017, 9.588], [4.185, 2.911, 2.909], [1.714, 1.576, 0.0], [3.919, 0.587, 5.159], [3.954, 2.285, 8.051], [1.172, 3.21, 3.172], [6.916, 8.812, 4.943], [10.549, 7.584, 8.503], [0.518, 6.307, 0.816], [4.663, 9.694, 2.067], [4.838, 6.274, 3.745], [7.899, 8.169, 2.089], [10.078, 0.184, 2.391], [2.76, 6.929, 9.189], [10.399, 5.19, 6.329], [0.954, 4.227, 9.151], [6.62, 0.307, 7.207], [1.088, 2.269, 6.077], [1.927, 9.171, 0.632], [5.252, 6.852, 0.729], [9.57, 0.273, 5.498], [2.747, 5.415, 5.924], [1.827, 10.271, 7.574], [9.573, 1.845, 8.271], [7.672, 9.624, 10.069], [4.106, 8.326, 6.17], [5.192, 5.17, 8.093], [6.734, 4.306, 1.716], [6.662, 0.906, 2.327], [9.48, 3.29, 0.434], [6.425, 1.958, 10.272], [8.239, 5.159, 9.113]], "N": [[0.022, 0.669, 7.079], [10.634, 1.905, 4.462], [1.313, 5.9, 7.758], [5.739, 7.238, 5.316], [10.766, 2.264, 10.008], [8.198, 1.756, 6.503], [6.548, 9.539, 3.033], [4.496, 5.994, 9.839], [10.673, 3.438, 7.428], [2.718, 1.232, 6.849], [2.622, 9.733, 5.498], [4.786, 0.893, 3.217], [5.375, 2.706, 1.122], [8.954, 4.45, 4.938], [10.077, 5.111, 10.224], [2.465, 10.742, 9.744], [5.323, 0.975, 8.743], [1.033, 7.855, 10.119], [7.862, 2.262, 1.198], [2.059, 5.387, 10.576], [2.601, 2.924, 9.484], [2.52, 2.835, 1.629], [3.025, 7.083, 4.747], [4.692, 5.035, 1.857], [7.024, 4.676, 7.436], [5.385, 10.027, 5.897], [5.89, 10.787, 0.479], [3.879, 8.553, 0.177]], "O": [[2.728, 9.721, 2.646], [3.407, 8.893, 8.103], [7.044, 5.305, 10.727], [0.783, 0.022, 1.13], [2.629, 2.193, 4.319], [10.441, 2.312, 2.039], [6.27, 9.35, 8.639], [5.234, 3.515, 9.341], [8.449, 7.739, 4.031], [5.462, 1.964, 6.238], [0.477, 8.82, 7.24], [8.232, 3.156, 9.476], [10.578, 9.859, 3.962], [0.51, 5.017, 2.521], [0.116, 6.659, 4.884], [4.508, 7.724, 2.451], [6.757, 3.165, 3.727], [1.25, 4.217, 5.224], [6.758, 6.348, 2.477], [9.266, 6.224, 7.646], [9.0, 8.388, 9.402], [6.811, 8.087, 0.383], [3.997, 4.516, 4.431], [8.762, 9.928, 1.26], [8.132, 9.845, 6.241], [9.511, 7.007, 1.687], [8.034, 0.596, 9.119], [8.397, 0.821, 3.589], [3.886, 6.577, 7.326], [8.803, 4.442, 2.208], [3.868, 4.076, 7.051], [1.258, 7.788, 2.07]], "Zr": [[3.774, 4.121, 0.086], [9.534, 6.043, 3.538], [1.632, 8.5, 4.047]]}}, "run_times": ["melt and quench on the learned potential PET-MAD-S 1.6 (with VASP's single points, to correct its pressure), 6 runs (97 to 102 atoms): 5,215 to 10,758 s each on 4 vCPUs (AMD EPYC).", "r²SCAN+rVV10 relaxation in VASP, 6 runs (97 to 102 atoms): 355 to 1,666 s each on 16 vCPUs (AMD EPYC, Intel Xeon).", "r²SCAN response to a field in VASP, 4 runs (97 to 102 atoms): 1,143 to 2,655 s each on 16 vCPUs (AMD EPYC, Intel Xeon).", "r²SCAN+rVV10 force constants in VASP, 4 runs (97 to 102 atoms): 353 to 906 s each on 16 vCPUs (AMD EPYC, Intel Xeon).", "r²SCAN+rVV10 elastic constants in VASP, with no result, 2 runs: 1,196 to 1,283 s each on 16 vCPUs (AMD EPYC).", "HSE06 levels in VASP, 4 runs (97 to 102 atoms): 167 to 248 s each on 16 vCPUs (AMD EPYC, Intel Xeon).", "r²SCAN optical spectrum in VASP, 4 runs (97 to 102 atoms): 358 to 947 s each on 16 vCPUs (AMD EPYC, Intel Xeon).", "r²SCAN+rVV10 elastic constants in VASP, 4 runs (97 to 102 atoms): 510 to 1,602 s each on 16 vCPUs (AMD EPYC, Intel Xeon)."]}